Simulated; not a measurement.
{"material": "amorphous B₀.₆Ta₀.₄O₁.₉ on GaN", "family": "amorphous insulators on GaN and silicon carbide", "design": {"channel": "GaN", "host": "B", "guest": "Ta", "share": 0.4, "nitrogen": 0}, "what": "one cell of amorphous B₀.₆Ta₀.₄O₁.₉", "formula": "Ta16B24O76", "method": "Quenched from the melt with the learned potential PET-MAD, which also gave the vibrations, and relaxed with its cell in r²SCAN (our DFT code). The gap with vibrations is from one snapshot, so its difference from the gap at rest is noisy. A gap is at Γ. It passes over one filled level for every 20 anions, and up to as many empty ones that are spread over fewer than ten atoms. The optical permittivity is from r²SCAN in VASP.", "check_against_measurements": {"summary": "Barriers for holes were compared with 18 photoemission values from three groups, mostly of simple oxides on GaN. A change of insulator within one group's values was 0.63 eV off, against 1.03 eV for predicting no change, but among the metal oxides alone it was hardly better than predicting no change. Barriers for electrons failed the same check (1.6 eV off, no better than no change), and oxynitrides, the interface's own dipole and the other properties are unchecked.", "properties": {"barrier for holes": {"bar": "missed, with an error in a change of 0.63 eV, where 0.5 was allowed and predicting no change gives 1.03", "least_change_taken_as_resolved": "0.65 eV"}}, "failed": {"barrier for electrons": "an error in a change of 1.63 eV, against a bar of 0.50 and 1.60 for predicting no change"}}, "known_limit": "Against 12 measured cases on GaN and SiC, ten of this method's conduction edges were within about 0.8 eV, as often high as low. MgO's was about 3 eV too low, and that of an oxide of Al and Ti 1.5 eV too high. So a change in the barrier for electrons between insulators was no better than predicting none.", "caveats": ["By our own rule, a cell is partly crystallised if its cations' strongest Bragg peak is over half a perfect crystal's. Glassy ones have 0.15 to 0.4 of it, and some lie between.", "The hybrid's gaps of these glasses can miss those of real films by about 2 eV either way. Silica's is 9.9 eV against a measured 8.9 (Afanas'ev and Stesmans, 2000), and MgO's barriers on GaN are 2.3 eV for holes and 0.1 for electrons, against a measured 1.2 and 2.8 (Supardan and colleagues, 2019)."], "quench_ps": 14.7, "partly_crystallised": false, "density_g_cm3": 4.363, "optical_permittivity_zz": 2.969, "gap_ev": {"r2scan": 4.136, "hse06": 5.268, "dielectric_dependent_pbe0": 6.88, "dielectric_dependent_pbe0_with_vibrations": 6.429}, "cations": {"B": {"anions_around": 3.042, "median_bond_angstrom": 1.37}, "Ta": {"anions_around": 5.625, "median_bond_angstrom": 1.946}}, "largest_force_left_ev_angstrom": 0.019, "structure_from_learned_potential": {"lattice_angstrom": [[12.025, 0.0, 0.0], [0.0, 12.025, 0.0], [0.0, 0.0, 12.025]], "sites_fractional": [["O", 0.5865, 0.5483, 0.1362], ["O", 0.1535, 0.184, 0.5706], ["O", 0.8743, 0.7113, 0.7053], ["O", 0.2498, 0.0976, 0.2009], ["B", 0.2489, 0.1439, 0.3099], ["O", 0.975, 0.289, 0.0624], ["O", 0.0901, 0.9556, 0.6279], ["B", 0.451, 0.2981, 0.0198], ["Ta", 0.0657, 0.6805, 0.7518], ["B", 0.5145, 0.5706, 0.2186], ["O", 0.1025, 0.9583, 0.0461], ["B", 0.6041, 0.7744, 0.804], ["Ta", 0.1874, 0.7022, 0.4559], ["O", 0.1525, 0.0114, 0.8182], ["B", 0.0577, 0.1766, 0.505], ["O", 0.8242, 0.3492, 0.2103], ["B", 0.836, 0.8228, 0.4243], ["Ta", 0.2913, 0.6989, 0.1543], ["B", 0.9381, 0.4476, 0.7833], ["B", 0.8556, 0.4368, 0.2751], ["O", 0.84, 0.9324, 0.4066], ["O", 0.9461, 0.3522, 0.7241], ["O", 0.1175, 0.7096, 0.6104], ["O", 0.3242, 0.0094, 0.9686], ["Ta", 0.0048, 0.9702, 0.7673], ["Ta", 0.6679, 0.199, 0.9545], ["O", 0.3325, 0.7336, 0.001], ["O", 0.9481, 0.0521, 0.1112], ["O", 0.4112, 0.346, 0.9249], ["O", 0.4499, 0.2526, 0.6361], ["O", 0.1796, 0.6039, 0.0957], ["B", 0.5014, 0.2947, 0.2044], ["O", 0.6056, 0.336, 0.2098], ["O", 0.4882, 0.0261, 0.3242], ["O", 0.7629, 0.1716, 0.0696], ["O", 0.1759, 0.8637, 0.4416], ["Ta", 0.3495, 0.691, 0.8494], ["Ta", 0.3319, 0.5032, 0.597], ["O", 0.0283, 0.8168, 0.8147], ["O", 0.4616, 0.5067, 0.5065], ["O", 0.5016, 0.7326, 0.8242], ["O", 0.471, 0.0062, 0.797], ["O", 0.8378, 0.7485, 0.3352], ["O", 0.2866, 0.8585, 0.1733], ["O", 0.3075, 0.8421, 0.789], ["B", 0.439, 0.7614, 0.4572], ["O", 0.8345, 0.7745, 0.5277], ["O", 0.7978, 0.5305, 0.0366], ["O", 0.5175, 0.2055, 0.0096], ["O", 0.3394, 0.6139, 0.6985], ["O", 0.9524, 0.9985, 0.9208], ["O", 0.0232, 0.2223, 0.261], ["Ta", 0.8805, 0.2315, 0.6465], ["B", 0.0722, 0.5721, 0.1037], ["O", 0.7859, 0.529, 0.2637], ["O", 0.4442, 0.4185, 0.7467], ["Ta", 0.1797, 0.0021, 0.5106], ["O", 0.0078, 0.5336, 0.7586], ["O", 0.0543, 0.0811, 0.4447], ["O", 0.6675, 0.3615, 0.9937], ["O", 0.229, 0.6867, 0.3014], ["B", 0.4926, 0.3166, 0.7188], ["B", 0.8346, 0.5442, 0.932], ["O", 0.7903, 0.1235, 0.5532], ["B", 0.9963, 0.0027, 0.022], ["O", 0.7355, 0.3116, 0.6471], ["O", 0.3003, 0.0393, 0.629], ["O", 0.6292, 0.8841, 0.8113], ["O", 0.6346, 0.0563, 0.896], ["O", 0.523, 0.524, 0.3219], ["O", 0.6224, 0.1588, 0.3809], ["O", 0.341, 0.7262, 0.5004], ["O", 0.2915, 0.1787, 0.7943], ["O", 0.8242, 0.1299, 0.2977], ["B", 0.5279, 0.1334, 0.326], ["B", 0.4165, 0.4388, 0.8616], ["B", 0.5014, 0.5723, 0.4221], ["Ta", 0.748, 0.0639, 0.4199], ["O", 0.8599, 0.4546, 0.8659], ["O", 0.2615, 0.3676, 0.6394], ["B", 0.8003, 0.6902, 0.7915], ["Ta", 0.2447, 0.9848, 0.0963], ["O", 0.7615, 0.2297, 0.8214], ["B", 0.0446, 0.3721, 0.0913], ["O", 0.4285, 0.3374, 0.1238], ["B", 0.8595, 0.8058, 0.6332], ["O", 0.584, 0.284, 0.7791], ["O", 0.4268, 0.6403, 0.1954], ["O", 0.6895, 0.7033, 0.7754], ["B", 0.5262, 0.9476, 0.3983], ["Ta", 0.8967, 0.1874, 0.1697], ["O", 0.9503, 0.4615, 0.3309], ["B", 0.1204, 0.2782, 0.2481], ["O", 0.9726, 0.2495, 0.5194], ["O", 0.9994, 0.6392, 0.1653], ["O", 0.8795, 0.9058, 0.676], ["O", 0.2089, 0.2502, 0.3159], ["O", 0.464, 0.2097, 0.2695], ["O", 0.8444, 0.6502, 0.8879], ["O", 0.035, 0.6602, 0.4055], ["Ta", 0.2936, 0.2114, 0.6504], ["O", 0.1299, 0.3579, 0.1679], ["O", 0.9471, 0.1172, 0.7238], ["O", 0.1874, 0.6552, 0.8405], ["B", 0.6935, 0.2797, 0.7447], ["Ta", 0.3091, 0.9953, 0.8001], ["B", 0.575, 0.9823, 0.8343], ["O", 0.0312, 0.4797, 0.0528], ["O", 0.2226, 0.5459, 0.4988], ["O", 0.3927, 0.5407, 0.8965], ["Ta", 0.9286, 0.6241, 0.3029], ["O", 0.4495, 0.8698, 0.4298], ["O", 0.6304, 0.9508, 0.4399], ["O", 0.2747, 0.0815, 0.3987], ["O", 0.5202, 0.6845, 0.4327], ["Ta", 0.6987, 0.4376, 0.1237]]}, "structure_after_r2scan": {"lattice_angstrom": [[12.597, -0.64, -0.116], [-0.64, 11.689, 0.002], [-0.116, 0.002, 11.328]], "sites_fractional": [["O", 0.6213, 0.5648, 0.1551], ["O", 0.1382, 0.1666, 0.6048], ["O", 0.8019, 0.6723, 0.6578], ["O", 0.2449, 0.0903, 0.2516], ["B", 0.2488, 0.1717, 0.3434], ["O", 0.9824, 0.2976, 0.0463], ["O", 0.0642, 0.9346, 0.6145], ["B", 0.4674, 0.3037, 0.0336], ["Ta", 0.1096, 0.6783, 0.7686], ["B", 0.5401, 0.5787, 0.2292], ["O", 0.0805, 0.9445, 0.0815], ["B", 0.5624, 0.7737, 0.7671], ["Ta", 0.2019, 0.7033, 0.4591], ["O", 0.1309, 0.9918, 0.8192], ["B", 0.0626, 0.1692, 0.5147], ["O", 0.8351, 0.3528, 0.2031], ["B", 0.8668, 0.8174, 0.3856], ["Ta", 0.3268, 0.6961, 0.1723], ["B", 0.9415, 0.4533, 0.7834], ["B", 0.8906, 0.4476, 0.2512], ["O", 0.8186, 0.9145, 0.3812], ["O", 0.9515, 0.3446, 0.7447], ["O", 0.1308, 0.7138, 0.6066], ["O", 0.2887, 0.0178, 0.9912], ["Ta", 0.983, 0.945, 0.7661], ["Ta", 0.6554, 0.1989, 0.9597], ["O", 0.3726, 0.7575, 0.0155], ["O", 0.9407, 0.0557, 0.1039], ["O", 0.4416, 0.3501, 0.9267], ["O", 0.4456, 0.2684, 0.6378], ["O", 0.2191, 0.5917, 0.1217], ["B", 0.5185, 0.3053, 0.2277], ["O", 0.6222, 0.3486, 0.2294], ["O", 0.4704, 0.0407, 0.3951], ["O", 0.767, 0.1729, 0.0584], ["O", 0.2013, 0.8692, 0.4318], ["Ta", 0.3377, 0.6871, 0.8721], ["Ta", 0.3089, 0.5149, 0.6044], ["O", 0.0169, 0.7821, 0.8], ["O", 0.4349, 0.5059, 0.5131], ["O", 0.4588, 0.7284, 0.7835], ["O", 0.4342, 0.9755, 0.8218], ["O", 0.9073, 0.7729, 0.2838], ["O", 0.2704, 0.8485, 0.18], ["O", 0.2538, 0.8144, 0.8037], ["B", 0.4353, 0.7548, 0.5075], ["O", 0.8784, 0.7587, 0.4893], ["O", 0.8083, 0.5465, 0.0241], ["O", 0.5175, 0.2051, 0.0296], ["O", 0.2564, 0.589, 0.7393], ["O", 0.9434, 0.9464, 0.9299], ["O", 0.0277, 0.2376, 0.2588], ["Ta", 0.8869, 0.2202, 0.6497], ["B", 0.1273, 0.59, 0.0368], ["O", 0.8307, 0.5423, 0.254], ["O", 0.44, 0.4458, 0.7461], ["Ta", 0.1676, 0.9951, 0.5171], ["O", 0.0201, 0.5412, 0.7604], ["O", 0.0693, 0.0861, 0.431], ["O", 0.6704, 0.3665, 0.9982], ["O", 0.3054, 0.6947, 0.3364], ["B", 0.4989, 0.3599, 0.6954], ["B", 0.8029, 0.5509, 0.9043], ["O", 0.7927, 0.1049, 0.5551], ["B", 0.9854, 0.9807, 0.0356], ["O", 0.7663, 0.3131, 0.627], ["O", 0.2813, 0.0151, 0.6375], ["O", 0.5947, 0.8827, 0.8006], ["O", 0.6017, 0.0488, 0.909], ["O", 0.5388, 0.5347, 0.3414], ["O", 0.6377, 0.1484, 0.3666], ["O", 0.3452, 0.7001, 0.5594], ["O", 0.2973, 0.1619, 0.7912], ["O", 0.8311, 0.1318, 0.2961], ["B", 0.5306, 0.1376, 0.355], ["B", 0.421, 0.447, 0.8689], ["B", 0.4937, 0.5776, 0.4382], ["Ta", 0.7462, 0.0484, 0.4107], ["O", 0.8513, 0.4748, 0.8376], ["O", 0.2627, 0.358, 0.6298], ["B", 0.726, 0.6689, 0.7424], ["Ta", 0.2213, 0.9811, 0.1296], ["O", 0.7027, 0.2359, 0.8031], ["B", 0.0684, 0.3776, 0.0646], ["O", 0.4506, 0.3483, 0.1417], ["B", 0.8483, 0.7699, 0.6046], ["O", 0.6061, 0.3753, 0.7068], ["O", 0.458, 0.6354, 0.1885], ["O", 0.6306, 0.7088, 0.7146], ["B", 0.5152, 0.9499, 0.4466], ["Ta", 0.9019, 0.196, 0.1599], ["O", 0.9949, 0.4779, 0.2705], ["B", 0.1277, 0.2885, 0.2397], ["O", 0.9821, 0.2382, 0.5239], ["O", 0.0468, 0.6596, 0.0978], ["O", 0.8672, 0.8681, 0.6707], ["O", 0.2093, 0.2725, 0.3213], ["O", 0.4755, 0.2196, 0.3005], ["O", 0.7388, 0.6251, 0.8525], ["O", 0.0846, 0.6745, 0.3531], ["Ta", 0.2971, 0.204, 0.6347], ["O", 0.1504, 0.3534, 0.1421], ["O", 0.9328, 0.0973, 0.7376], ["O", 0.172, 0.65, 0.9302], ["B", 0.6906, 0.3095, 0.7097], ["Ta", 0.2808, 0.9875, 0.8157], ["B", 0.5399, 0.9689, 0.8442], ["O", 0.0759, 0.4802, 0.0078], ["O", 0.2041, 0.5355, 0.4953], ["O", 0.3833, 0.5391, 0.9175], ["Ta", 0.9781, 0.6435, 0.2396], ["O", 0.444, 0.871, 0.5023], ["O", 0.6205, 0.9394, 0.4443], ["O", 0.2828, 0.1405, 0.4551], ["O", 0.5096, 0.6938, 0.4577], ["Ta", 0.7157, 0.4516, 0.1325]]}, "run_times": ["r²SCAN and HSE06 on the channel's crystal in our DFT code (4 atoms): 11 s on 16 vCPUs (Intel Xeon).", "melt, quench and vibrations of the glass with PET-MAD, 6 runs (116 atoms): 1,143 to 2,749 s each on 4 vCPUs (AMD EPYC, Intel Xeon).", "r²SCAN relaxation of the glass in our DFT code, 6 runs (116 atoms): 215 to 746 s each on 16 vCPUs (AMD EPYC, Intel Xeon).", "levels of the glass in our DFT code, once with HSE06 and twice with dielectric-dependent PBE0, 6 runs (116 atoms): 225 to 488 s each on 16 vCPUs (AMD EPYC, Intel Xeon).", "melt and quench of the insulator on the channel with PET-MAD, 10 runs (293 atoms): 819 to 2,374 s each on 16 vCPUs (AMD EPYC, Intel Xeon).", "r²SCAN relaxation of the stack in our DFT code, 10 runs (383 atoms): 414 to 1,333 s each on 16 vCPUs (AMD EPYC, Intel Xeon)."]}